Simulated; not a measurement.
{"formula": "Ba2PdPtAu6", "space_group": "C2/m", "property": "Mössbauer parameters", "of": {"nucleus": "197Au"}, "method": {"name": "r²SCAN", "program": "dft", "known_error": "Those of linear gold(I) were 11 to 38% too small, and those of square-planar gold(III) up to 1.9 mm/s off, most of all where the measured one is near zero."}, "notes": ["Spin–orbit coupling is left out, which can move the gradients at and beside Pt and Au. In our tests it moved some heavy elements' by next to nothing, and Bi's in Bi₂Se₃ by over half.", "The line was fitted to shifts from −1.47 to +2.45 mm/s, so one outside that range may be further off."], "values": {"sites": {"Au1": {"isomer_shift_mm_per_s": null, "quadrupole_splitting_mm_per_s": -3.53, "Vzz_1e21_V_per_m2": -32.7, "asymmetry": 0.33, "Vzz_axis": "along c"}, "Au2": {"isomer_shift_mm_per_s": null, "quadrupole_splitting_mm_per_s": -3.74, "Vzz_1e21_V_per_m2": -35.3, "asymmetry": 0.05, "Vzz_axis": "at 26° to its shortest bond (to Pt)"}}}, "structure": {"cell": {"a": 13.261, "b": 5.53, "c": 9.41, "beta": 134.9}, "sites": [["Ba", "4i", 0.4564, 0, 0.2084], ["Pd", "2a", 0, 0, 0], ["Pt", "2c", 0, 0, 0.5], ["Au", "4i", 0.1375, 0, 0.3865], ["Au", "8j", 0.2496, 0.2503, 0.7363]], "relaxed_in": "r²SCAN", "starting_structure": "a calculated one from the Alexandria database"}, "ground_state": {"method": "r²SCAN", "program": "dft", "energy_above_hull_meV_per_atom": 36, "magnetic_order": "none"}, "notes_on_the_results": {"notes": ["The parameters are for atoms at rest. Velocities are for the γ ray of 77.3 keV. The splitting has the sign of eQVzz, for the ground level's tabulated quadrupole moment Q of +547 mb (Stone, IAEA, INDC(NDS)-0833, 2021). A site's number counts its element's sites in the structure's order.", "At Au1 the isomer shift comes out as +3.75 mm/s.", "At Au2 the isomer shift comes out as +3.12 mm/s.", "By Löwdin's projections in the DFT code, Au1's d orbitals hold 9.71 electrons, and dxy + dx²−y² − (dxz + dyz)/2 − dz² is +0.06, with z along the axis of Vzz; Au2's d orbitals hold 9.71 electrons, and dxy + dx²−y² − (dxz + dyz)/2 − dz² is +0.06, with z along the axis of Vzz. These counts move charge from anions to cations, so they compare only between sites with like neighbours, and to about 0.03 electron. A positive imbalance makes Vzz more positive, but uneven p orbitals, which aren't counted, often outweigh it.", "The isomer shift is against a source in Pt, from the density at the nucleus by a straight line that is fitted to the measured shifts of 12 sites. It misses those by nearly a fifth of their range, so the shift isn't given as a value."]}, "run_times": {"this_property": ["r²SCAN single point with electric field gradients (10 atoms, 1,944 k-points): 2.2 min on 16 vCPUs (Intel Xeon).", "r²SCAN single point with electric field gradients on a coarser k-mesh as a check (10 atoms, 768 k-points): 3.5 min on 4 vCPUs (Intel Xeon).", "r²SCAN single point (10 atoms, 360 k-points): 26 s on 16 vCPUs (AMD EPYC).", "Together these used 56 vCPU-minutes."]}}